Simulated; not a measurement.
{"formula": "C6H2CaO4S", "space_group": "Pbcm", "property": "Bader charges", "method": {"name": "r²SCAN+rVV10, with Bader's analysis of the density", "program": "our DFT code", "known_error": "In our tests on over 100 crystals, our DFT code's and VASP's mean charges of an element differed by 0.01 e in the median, and by about 0.3 e at most, in perchlorates, where our DFT code's match a calculation with all the electrons."}, "notes": ["Sites are numbered by element in the order of the structure's list, and are given only where an element's atoms differ by 0.05 e or more.", "A Bader charge is not an oxidation state: in a salt it's usually smaller, and in an alloy it also counts how the atoms share the space.", "Our own script averages the atoms' charges, and gives any maximum of the density on a bond between two like atoms of a non-metal or metalloid to those atoms.", "The remaining notes are on the crystal's structure and ground state.", "The gap in r²SCAN+rVV10 is typically 20 to 30% too narrow, by our tests."], "structure": {"cell": {"a": 5.333, "b": 6.816, "c": 18.079}, "sites": [["Ca", "4c", 0.1562, 0.25, 0], ["H", "8e", 0.1058, 0.5265, 0.1768], ["C", "8e", 0.0479, 0.5219, 0.7112], ["C", "8e", 0.2679, 0.5951, 0.6822], ["C", "8e", 0.3366, 0.6124, 0.6036], ["O", "8e", 0.1686, 0.5641, 0.5562], ["O", "8e", 0.4482, 0.1712, 0.5877], ["S", "4d", 0.4725, 0.8332, 0.25]], "relaxed_in": "r²SCAN+rVV10", "starting_structure": "a measured one from the Crystallography Open Database"}, "values": {"mean_charges_e": {"Ca": 1.68, "H": 0.1, "C": 0.5, "O": -1.31, "S": 0.36}, "charges_of_unlike_sites_e": {"C1": 0.01, "C2": -0.25, "C3": 1.75}, "mean_basin_volumes_Å3": {"Ca": 12.4, "H": 5.7, "C": 8.5, "O": 17.3, "S": 20.3}}, "ground_state": {"method": "r²SCAN+rVV10", "program": "our DFT code", "energy_above_hull_meV_per_atom": 182, "magnetic_order": "none"}, "run_times": {"this_property": ["Our DFT code, r²SCAN+rVV10 single point with Bader charges (56 atoms, 60 k-points): 42 s on 16 vCPUs (AMD EPYC)."]}}